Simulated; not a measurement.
{"series": "Films of YRh2Si2 (ThCr2Si2 type) with diffuse faces", "what_changes": "the face and the current's direction", "about": "These values are gathered from the members' own records, and the series may have further members that aren't given here. A pair of members is compared in the methods that have both. The methods disagree on it if two put it in opposite orders, each by more than any stated margin, and it's otherwise too close to tell if one is within that margin. Signs are counted likewise. A percentage is null where the mean size is within the margin. Agreement between methods doesn't show that they're right.", "quantities": [{"quantity": "the resistivity at 10 nm and 295 K, in µΩ cm", "methods_and_checks": ["Plane-wave PAW DFT, on perfect crystals, each at its functional's own 0 K lattice. Each film or square line is a flawless single crystal at 295 K, with the bulk's bands, and with walls that are assumed to scatter every electron diffusely. Grain boundaries, liners, surface states and confinement are left out, so the narrowest widths only show that model's limit. It's solved in the relaxation-time approximation, in which each state takes the transport time of the nearest patch of the Fermi surface in the bulk's full Boltzmann solution for scattering by phonons. A mean is over 192 evenly spread orientations, as for long grains in series. This model passed its lab check on elemental metals' films. With diffuse faces the main method differed from 16 measured rises in resistivity of thin single-crystal films, of 6 elemental metals and nearly all from one laboratory, by 39% on average (12 too low), where our limit for passing is 50%, and gave about half of the one magnet's. It differed from 12 less certain values by a factor of 1.5 on average. An earlier study of this model missed a stricter limit on more films. Lines are unchecked. No compound has a firm check. The indices count a conventional cell whose a, b and c are 4.04, 4.04 and 9.95 Å."], "members": [{"member": "(001), with the current along [100]", "r²SCAN": 38.3, "PBEsol": 35.3, "RPBE": 39.3, "r²SCAN with spin–orbit coupling": 38.8}, {"member": "(001), with the current at right angles to [100]", "r²SCAN": 38.3, "PBEsol": 35.3, "RPBE": 39.3, "r²SCAN with spin–orbit coupling": 38.8}, {"member": "(100), with the current along [010]", "r²SCAN": 36.0, "PBEsol": 33.2, "RPBE": 37.5, "r²SCAN with spin–orbit coupling": 36.6}, {"member": "(100), with the current at right angles to [010]", "r²SCAN": 16.4, "PBEsol": 15.0, "RPBE": 17.7, "r²SCAN with spin–orbit coupling": 16.7}, {"member": "(110), with the current along [1-10]", "r²SCAN": 33.6, "PBEsol": 30.8, "RPBE": 35.4, "r²SCAN with spin–orbit coupling": 34.0}, {"member": "(110), with the current at right angles to [1-10]", "r²SCAN": 15.9, "PBEsol": 14.5, "RPBE": 17.2, "r²SCAN with spin–orbit coupling": 16.2}, {"member": "(101), with the current along [010]", "r²SCAN": 36.2, "PBEsol": 33.4, "RPBE": 37.6, "r²SCAN with spin–orbit coupling": 36.8}, {"member": "(101), with the current at right angles to [010]", "r²SCAN": 19.3, "PBEsol": 17.9, "RPBE": 20.6, "r²SCAN with spin–orbit coupling": 19.6}, {"member": "(111), with the current along [1-10]", "r²SCAN": 34.6, "PBEsol": 31.8, "RPBE": 36.3, "r²SCAN with spin–orbit coupling": 35.0}, {"member": "(111), with the current at right angles to [1-10]", "r²SCAN": 18.0, "PBEsol": 16.7, "RPBE": 19.4, "r²SCAN with spin–orbit coupling": 18.3}], "agreement": {"margin": 0.3, "all methods": {"on_each_member's_sign": {"agree": 10, "disagree": 0}, "on_each_pair's_order": {"agree": 43, "disagree": 0, "too_close_to_tell": 2}}, "PBEsol against r²SCAN": {"on_each_member's_sign": {"agree": 10, "disagree": 0}, "on_each_pair's_order": {"agree": 43, "disagree": 0, "too_close_to_tell": 2}, "mean_difference": -2.27, "mean_absolute_difference_as_percent_of_the_mean_size": 7.9, "mean_absolute_difference_in_changes_between_members_as_percent_of_their_mean_size": 7.6}, "RPBE against r²SCAN": {"on_each_member's_sign": {"agree": 10, "disagree": 0}, "on_each_pair's_order": {"agree": 43, "disagree": 0, "too_close_to_tell": 2}, "mean_difference": 1.37, "mean_absolute_difference_as_percent_of_the_mean_size": 4.8, "mean_absolute_difference_in_changes_between_members_as_percent_of_their_mean_size": 2.7}, "r²SCAN with spin–orbit coupling against r²SCAN": {"on_each_member's_sign": {"agree": 10, "disagree": 0}, "on_each_pair's_order": {"agree": 43, "disagree": 0, "too_close_to_tell": 2}, "mean_difference": 0.42, "mean_absolute_difference_as_percent_of_the_mean_size": 1.5, "mean_absolute_difference_in_changes_between_members_as_percent_of_their_mean_size": 1.3}}}]}